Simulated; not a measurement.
{"formula": "Nb2MoRu5B2", "space_group": "P4/mbm", "property": "electric field gradients and quadrupole couplings", "method": {"name": "r²SCAN", "program": "dft", "known_error": "In our tests on 74 crystals, 83 quadrupole couplings of various elements lay typically 10% from the measured ones, and within 25% four times in five, though small ones can be far off."}, "notes": ["The gradients are for atoms at rest. Vzz is the tensor's principal value of largest size. A coupling is the size of eQVzz/h, for the isotope's tabulated quadrupole moment Q (Stone, IAEA, INDC(NDS)-0833, 2021). A site's number counts its element's sites in the structure's order."], "caution": "Some of these results are doubtful; see the notes after them.", "structure": {"cell": {"a": 9.438, "c": 2.937}, "sites": [["Nb", "4g", 0.1772, 0.6772, 0], ["Mo", "2a", 0, 0, 0], ["Ru", "2c", 0, 0.5, 0.5], ["Ru", "8j", 0.071, 0.2192, 0.5], ["B", "4g", 0.379, 0.879, 0]], "relaxed_in": "r²SCAN", "starting_structure": "a calculated one from the Alexandria database"}, "values": {"sites": {"Nb": {"Vzz_1e21_V_per_m2": -5.72, "asymmetry": 0.63, "isotope": "93Nb", "quadrupole_coupling_size_MHz": 44.3, "highest_NQR_line_MHz": 7.14}, "Mo": {"Vzz_1e21_V_per_m2": -7.05, "asymmetry": 0.0, "isotope": "95Mo", "quadrupole_coupling_size_MHz": 3.75, "highest_NQR_line_MHz": 1.13}, "Ru1": {"Vzz_1e21_V_per_m2": -3.93, "asymmetry": 0.74, "isotope": "101Ru", "quadrupole_coupling_size_MHz": 43.7, "highest_NQR_line_MHz": 12.1}, "Ru2": {"Vzz_1e21_V_per_m2": 2.03, "asymmetry": 0.4, "isotope": "101Ru", "quadrupole_coupling_size_MHz": 22.5, "highest_NQR_line_MHz": 6.57}, "B": {"Vzz_1e21_V_per_m2": 0.13, "asymmetry": 0.55, "Vzz_axis": "at right angles to c", "isotope": "11B", "quadrupole_coupling_size_MHz": 0.126, "highest_NQR_line_MHz": 0.066}}}, "ground_state": {"method": "r²SCAN", "program": "dft", "energy_above_hull_meV_per_atom": 1, "magnetic_order": "none"}, "notes_on_the_results": {"notes": ["By Löwdin's projections, B's p orbital along the axis of Vzz holds 0.88 electrons, and the two across it 0.87 each on average. These counts move charge from anions to cations, so they compare only between sites with like neighbours, and to about 0.03 electron. In our tests an imbalance of under 0.2 electron followed the gradient poorly.", "At Nb, Mo, Ru1 and Ru2, a coarser mesh of k-points may change the gradient by up to a quarter, or by 0.04 × 10²¹ V/m² where it is small."]}, "run_times": {"this_property": ["r²SCAN single point with electric field gradients, 2 runs (20 atoms): 8 s (352 k-points) and 31 s (700 k-points) on 16 vCPUs.", "r²SCAN single point (20 atoms, 352 k-points): 25 s on 16 vCPUs (Intel Xeon).", "Together these used 17 vCPU-minutes."]}}